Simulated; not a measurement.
{"formula": "Pd15PtSn4", "space_group": "P4/mmm", "property": "plasma frequency and Fermi velocity", "method": {"name": "r²SCAN", "program": "The DFT code and BoltzTraP2 26.3.1", "known_error": "In our tests on 28 metals, its plasma frequencies missed the measured ones by 13% in the median and were mostly too high, most of all in the magnets Fe and FeSn, at 1.7 and 2.6 times the measured."}, "notes": ["BoltzTraP2 interpolated the bands from 7623 irreducible k-points. The sums over the Fermi surface are at 300 K, without spin–orbit coupling. The plasma frequency is Drude's, unscreened. All electrons are taken to have one mean free path λ, which isn't calculated. Correlations that make electrons heavier are left out."], "values": {"plasma_frequency_eV": 2.13, "rms_fermi_velocity_1e5_m_per_s": 2.84, "resistivity_times_mean_free_path_1e-16_ohm_m2": 36.8, "lowest_plasma_frequency_eV": 1.74, "highest_plasma_frequency_eV": 2.29, "resistivity_times_mean_free_path_along_best_axis_1e-16_ohm_m2": 32.2, "resistivity_times_mean_free_path_along_worst_axis_1e-16_ohm_m2": 51.4}, "structure": {"cell": {"a": 4.001, "c": 19.74}, "sites": [["Pd", "1a", 0, 0, 0], ["Pd", "2e", 0, 0.5, 0.5], ["Pd", "2g", 0, 0, 0.197], ["Pd", "2g", 0, 0, 0.3986], ["Pd", "4i", 0, 0.5, 0.0981], ["Pd", "4i", 0, 0.5, 0.2973], ["Pt", "1c", 0.5, 0.5, 0], ["Sn", "2h", 0.5, 0.5, 0.1957], ["Sn", "2h", 0.5, 0.5, 0.3987]], "relaxed_in": "r²SCAN", "starting_structure": "a calculated one from the Alexandria database"}, "ground_state": {"method": "r²SCAN", "program": "dft", "energy_above_hull_meV_per_atom": 14, "magnetic_order": "none"}, "notes_on_the_results": {"notes": ["The plasma frequency is 2.29 eV in the ab plane and 1.74 along c, with a root mean square of 2.13. On their own k-mesh, these sums have 0.34 states per eV and atom at the Fermi level.", "The resistivity times λ is 32.2 × 10⁻¹⁶ Ω m² in the ab plane and 51.4 along c, with a harmonic mean of 36.8."]}, "run_times": {"this_property": ["r²SCAN single point with band energies, 34 runs (20 atoms, 144 k-points): from 26 s (bands at 40 k-points) to 3.8 min (bands at 320 k-points) on 16 vCPUs, summing to 45 min.", "BoltzTraP2, band interpolation and Boltzmann transport, 6 runs (20 atoms, 16 bands): from 4 s (40 irreducible k-points) to 1.8 min (2,880 irreducible k-points) on 4 vCPUs (AMD EPYC), summing to 2.5 min.", "BoltzTraP2, band interpolation and Boltzmann transport (20 atoms, 16 bands, 7,623 irreducible k-points): 4.7 min on 32 vCPUs (AMD EPYC).", "Together these used 15 vCPU-hours."]}}